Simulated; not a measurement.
{"formula": "PbGe5Br12", "space_group": "C2/m", "property": "orbital make-up of the electronic states", "method": {"name": "r²SCAN+rVV10, with Löwdin's projections of the states", "program": "our DFT code", "known_error": "In our tests on 61 crystals, our DFT code and VASP agreed within 0.05 eV on a centre and 1 point on a share nine times in ten, but another choice of orbitals often changes a share by 10 to 60% of itself, and typically moves a centre by 0.1 eV, or by 0.3 for an early metal's d and 0.7 for a metal's p."}, "notes": ["Our DFT code projects the states on free atoms' orbitals, made orthogonal by Löwdin's method, and our own script averages over energy, so counts and shares are approximate.", "A shell's centre is the mean energy of the middle 80% of its filled states, over all its element's atoms, and its marks are the means around their 10% and 90% points. Its count includes its share of the bonds, so a formally empty shell has one too.", "Energies are from the valence-band top, and states are counted down to −17 eV. A shell may have gaps between its marks, so its centre is a mean and needn't be a level. Weight in a distant band can pull a mark far out, and the centre too.", "The shares of the highest filled and the lowest empty state are means over any states that are degenerate with them. Those within 0.3 eV can differ, since a flatter band nearby can outweigh that state.", "The rest of the states lies in shells that aren't named, such as most elements' outer s, or in no orbital, as between the atoms.", "These states are calculated without spin–orbit coupling, which would split Br 4p and Pb 6p.", "The remaining notes are on the crystal's structure and ground state.", "Without spin–orbit coupling, the gap in r²SCAN+rVV10 of a halide of Tl or Pb is typically about 10% too narrow."], "values": {"filled_shells": {"Pb 6s": {"electrons_per_atom": 2.0, "centre_eV": -6.73, "lower_mark_eV": -8.0, "upper_mark_eV": -0.8}, "Pb 6p": {"electrons_per_atom": 1.4, "centre_eV": null, "lower_mark_eV": null, "upper_mark_eV": -2.1}, "Ge 4s": {"electrons_per_atom": 2.0, "centre_eV": -6.09, "lower_mark_eV": -8.6, "upper_mark_eV": -0.3}, "Ge 4p": {"electrons_per_atom": 1.6, "centre_eV": null, "lower_mark_eV": null, "upper_mark_eV": -2.3}, "Br 4p": {"electrons_per_atom": 5.3, "centre_eV": -2.28, "lower_mark_eV": -4.4, "upper_mark_eV": -0.7}}, "shares_within_0.3_eV_of_the_valence_band_top_percent": {"Br 4p": 74, "Ge 4s": 23, "Pb 6s": 1, "Ge 4p": 1, "the rest": 1}, "shares_within_0.3_eV_of_the_conduction_band_bottom_percent": {"Ge 4p": 79, "Br 4p": 6, "Pb 6p": 1, "the rest": 14}, "shares_of_the_highest_filled_state_percent": {"Br 4p": 74, "Ge 4s": 24, "the rest": 2}, "shares_of_the_lowest_empty_state_percent": {"Ge 4p": 79, "Pb 6p": 3, "Br 4p": 2, "the rest": 15}}, "structure": {"cell": {"a": 7.019, "b": 12.157, "c": 12.895, "beta": 100.47}, "sites": [["Pb", "2a", 0, 0, 0], ["Ge", "2d", 0, 0.5, 0.5], ["Ge", "4g", 0, 0.3333, 0], ["Ge", "4h", 0, 0.1666, 0.5], ["Br", "4i", 0.1252, 0, 0.3739], ["Br", "4i", 0.3127, 0, 0.868], ["Br", "8j", 0.125, 0.333, 0.3759], ["Br", "8j", 0.2224, 0.1784, 0.1319]], "relaxed_in": "r²SCAN+rVV10", "starting_structure": "a calculated one from the Alexandria database"}, "ground_state": {"method": "r²SCAN+rVV10", "program": "our DFT code", "energy_above_hull_meV_per_atom": 25, "magnetic_order": "none"}, "notes_on_the_results": {"notes": ["Part of Pb 6p lies far down, among the s bands, which pull its lower mark down to −14.6 eV, and can pull its centre too, which comes out at −4.34 eV, so neither is given as a value.", "Part of Ge 4p lies far down, among the s bands, which pull its lower mark down to −13.8 eV, and can pull its centre too, which comes out at −4.25 eV, so neither is given as a value."]}, "run_times": {"this_property": ["Our DFT code, r²SCAN+rVV10 single point with density of states (18 atoms, 48 k-points, 405-point k-mesh for the density of states): 29 s on 16 vCPUs (AMD EPYC)."]}}